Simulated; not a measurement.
{"material": "amorphous Mg₀.₆Ba₀.₄O₁ on Si", "family": "amorphous insulators on silicon, germanium and other cubic channels", "design": {"channel": "Si", "host": "Mg", "guest": "Ba", "share": 0.4, "nitrogen": 0}, "what": "one periodic stack of amorphous Mg₀.₆Ba₀.₄O₁ and Si(001), with two interfaces", "formula": "Ba24Mg36O76Si88", "method": "A stack is periodic, with two abrupt interfaces on Si(001), and has no native oxide, interlayer, hydrogen or fixed charge. The insulator has just enough extra anions to take the electrons of the faces' cut bonds. The insulator was melted and quenched between the faces by the learned potential PET-MAD, with every mass set to 25 u, under restraints that keep the channel whole, its back bonds free of anions, the anions apart and the film unpolarised. Then r²SCAN relaxed it for up to about eight steps at one k-point, with the channel's inner planes held, and lined up the two sides by the potentials at their atoms. The insulator's edges are medians over 6 cells of the glass alone, which PET-MAD quenched and r²SCAN relaxed. They are from PBE0 with 1/ε∞ of exact exchange, in one snapshot of PET-MAD's zero-point and 300 K vibrations. The channel's edges are HSE06's at r²SCAN's lattice, with the valence edge raised as spin–orbit coupling raises r²SCAN's. The code is our DFT code, but for the channel's lattice and spin–orbit shift and the glass's ε∞, which are VASP's.", "check_against_measurements": {"summary": "This method failed its check, against internal photoemission from one group on 12 channels and photoemission from seven groups on silicon. Between channels, a change in the insulator's conduction edge over the channel's valence edge was 0.68 eV off (root mean square), where 0.5 was allowed and predicting no change gives 0.70. A change of insulator was 0.69 eV off for electrons, against 0.64, and 0.87 for holes, against 0.92. Without silica, both were about twice as far off as predicting no change. Against internal photoemission, the conduction edges of insulators other than silica lay 0.5 eV too low on silicon, on average, and 0.5 eV too high on germanium. Barriers for holes were 0.7 eV too high on average, and Al₂O₃'s and HfO₂'s on silicon 0.9 to 2.3 eV too high. Nine of the alloy channels weren't compared, SiGe among them. The channel's gap, which the barrier for electrons subtracts, is unchecked, as are the density, the permittivity and the bonds.", "properties": {}}, "caveats": ["The potential feels no long-range field, and it sets where the ions near the interface end up, and so the interface's dipole. Melting eight pairs again in r²SCAN moved their mean barriers by up to 0.7 eV, and the standard errors leave that out.", "A stack has a gap if r²SCAN gives it over 0.3 eV at its one k-point. The others are averaged in, and the mean is unsound if they are the majority.", "By our own rule, a cell is partly crystallised if its cations' strongest Bragg peak is over half a perfect crystal's. Glassy ones have 0.15 to 0.4 of it, and some lie between.", "The hybrid's gaps of these glasses can miss those of real films by about 2 eV either way. Silica's is 9.9 eV against a measured 8.9 (Afanas'ev and Stesmans, 2000)."], "against_photoemission": "This very pair wasn't compared. In the check's MgO on Si, the insulator's conduction edge over the channel's valence edge is 0.80 eV below one group's measured value, and the barrier for holes is 0.31 eV above what follows from that group's gap of the insulator. This design may miss by another amount.", "this_stack": {"electron_barrier_ev": 0.89, "hole_barrier_ev": 2.89, "r2scan_gap_at_one_k_point_ev": 0.714}, "mean_of_all_stacks": {"electron_barrier_ev": 1.052, "hole_barrier_ev": 2.729, "percent_with_a_gap": 90.0}, "partly_crystallised": false, "strongest_bragg_peak_of_the_cations": 0.139, "mean_atom_of_the_channel_faces": {"bonds_to_insulator_anions": 2.062, "bonds_to_insulator_cations": 0.125, "bonds_along_the_face": 0.0, "share_with_under_four_bonds": 0.0}, "largest_force_left_ev_angstrom": 0.083, "quench_ps": 13.8, "structure_from_learned_potential": {"lattice_angstrom": [[10.88, 0.0, 0.0], [0.0, 10.88, 0.0], [0.0, 0.0, 36.337]], "sites_fractional": [["Si", 0.9746, 0.9765, 0.378], ["Si", 0.2537, 0.2737, 0.3734], ["Si", 0.0127, 0.5296, 0.3708], ["Si", 0.2321, 0.7324, 0.3739], ["Si", 0.5285, 0.0311, 0.3783], ["Si", 0.743, 0.231, 0.3724], ["Si", 0.4694, 0.4723, 0.379], ["Si", 0.7684, 0.7658, 0.3747], ["Si", 0.1204, 0.3814, 0.335], ["Si", 0.3749, 0.1276, 0.34], ["Si", 0.1251, 0.88, 0.339], ["Si", 0.3767, 0.6212, 0.3386], ["Si", 0.622, 0.3758, 0.3398], ["Si", 0.8761, 0.1163, 0.3361], ["Si", 0.6248, 0.88, 0.3392], ["Si", 0.87, 0.631, 0.3345], ["Si", 0.9986, 0.2479, 0.2996], ["Si", 0.2517, 0.0021, 0.3011], ["Si", 0.0028, 0.7544, 0.2993], ["Si", 0.2515, 0.5027, 0.2988], ["Si", 0.4993, 0.2508, 0.3006], ["Si", 0.7481, 0.9976, 0.2989], ["Si", 0.501, 0.7506, 0.3013], ["Si", 0.7459, 0.4982, 0.3002], ["Si", 0.125, 0.125, 0.262], ["Si", 0.375, 0.375, 0.262], ["Si", 0.125, 0.625, 0.262], ["Si", 0.375, 0.875, 0.262], ["Si", 0.625, 0.125, 0.262], ["Si", 0.875, 0.375, 0.262], ["Si", 0.625, 0.625, 0.262], ["Si", 0.875, 0.875, 0.262], ["Si", 0.0, 0.0, 0.2246], ["Si", 0.25, 0.25, 0.2246], ["Si", 0.0, 0.5, 0.2246], ["Si", 0.25, 0.75, 0.2246], ["Si", 0.5, 0.0, 0.2246], ["Si", 0.75, 0.25, 0.2246], ["Si", 0.5, 0.5, 0.2246], ["Si", 0.75, 0.75, 0.2246], ["Si", 0.125, 0.375, 0.1871], ["Si", 0.375, 0.125, 0.1871], ["Si", 0.125, 0.875, 0.1871], ["Si", 0.375, 0.625, 0.1871], ["Si", 0.625, 0.375, 0.1871], ["Si", 0.875, 0.125, 0.1871], ["Si", 0.625, 0.875, 0.1871], ["Si", 0.875, 0.625, 0.1871], ["Si", 0.0, 0.25, 0.1497], ["Si", 0.25, 0.0, 0.1497], ["Si", 0.0, 0.75, 0.1497], ["Si", 0.25, 0.5, 0.1497], ["Si", 0.5, 0.25, 0.1497], ["Si", 0.75, 0.0, 0.1497], ["Si", 0.5, 0.75, 0.1497], ["Si", 0.75, 0.5, 0.1497], ["Si", 0.125, 0.125, 0.1123], ["Si", 0.375, 0.375, 0.1123], ["Si", 0.125, 0.625, 0.1123], ["Si", 0.375, 0.875, 0.1123], ["Si", 0.625, 0.125, 0.1123], ["Si", 0.875, 0.375, 0.1123], ["Si", 0.625, 0.625, 0.1123], ["Si", 0.875, 0.875, 0.1123], ["Si", 0.0009, 0.9971, 0.0743], ["Si", 0.248, 0.2536, 0.0749], ["Si", 0.0019, 0.4953, 0.0745], ["Si", 0.2524, 0.7506, 0.075], ["Si", 0.499, 0.9969, 0.0742], ["Si", 0.7456, 0.2528, 0.0743], ["Si", 0.5009, 0.4973, 0.0726], ["Si", 0.7516, 0.7477, 0.0756], ["Si", 0.117, 0.3632, 0.0349], ["Si", 0.3694, 0.1268, 0.0381], ["Si", 0.1341, 0.8768, 0.0363], ["Si", 0.3734, 0.6258, 0.0369], ["Si", 0.6276, 0.376, 0.0322], ["Si", 0.8648, 0.1176, 0.0393], ["Si", 0.6248, 0.8639, 0.0381], ["Si", 0.8754, 0.6237, 0.0385], ["Si", 0.9767, 0.232, 0.9974], ["Si", 0.2233, 0.0364, 0.9979], ["Si", 0.015, 0.7364, 0.003], ["Si", 0.2216, 0.521, 0.0029], ["Si", 0.5172, 0.2176, 0.0], ["Si", 0.7305, 0.0043, 0.001], ["Si", 0.5032, 0.7453, 0.9983], ["Si", 0.7893, 0.48, 0.9972], ["O", 0.4568, 0.0812, 0.8297], ["O", 0.8778, 0.8629, 0.3875], ["O", 0.8857, 0.3653, 0.997], ["O", 0.576, 0.6625, 0.9683], ["Mg", 0.873, 0.8219, 0.5256], ["Ba", 0.2213, 0.786, 0.9336], ["Ba", 0.2113, 0.6176, 0.6673], ["Ba", 0.4148, 0.1915, 0.4595], ["O", 0.7881, 0.1004, 0.887], ["O", 0.9585, 0.6106, 0.5682], ["O", 0.8266, 0.4116, 0.5108], ["Mg", 0.2294, 0.0824, 0.9056], ["Mg", 0.0811, 0.9847, 0.5201], ["O", 0.4056, 0.1472, 0.6649], ["O", 0.0186, 0.6711, 0.7139], ["Mg", 0.0587, 0.3514, 0.6752], ["Mg", 0.1919, 0.201, 0.5322], ["Ba", 0.2585, 0.693, 0.8389], ["O", 0.4323, 0.5484, 0.5348], ["O", 0.5603, 0.3546, 0.8724], ["Mg", 0.8545, 0.6782, 0.9335], ["O", 0.0835, 0.1957, 0.6511], ["O", 0.4133, 0.6734, 0.8986], ["O", 0.2671, 0.9304, 0.8741], ["O", 0.2743, 0.2369, 0.8821], ["Mg", 0.0435, 0.1774, 0.5967], ["O", 0.8938, 0.4145, 0.6979], ["O", 0.9688, 0.7938, 0.9639], ["O", 0.1081, 0.8936, 0.661], ["Mg", 0.7266, 0.9471, 0.9069], ["Ba", 0.0508, 0.4215, 0.9345], ["O", 0.2225, 0.3942, 0.6985], ["O", 0.7901, 0.8383, 0.5756], ["O", 0.4773, 0.2335, 0.9573], ["O", 0.997, 0.0844, 0.8337], ["O", 0.4997, 0.353, 0.7053], ["Mg", 0.8212, 0.0928, 0.7321], ["O", 0.0073, 0.0306, 0.4178], ["O", 0.3665, 0.3635, 0.3887], ["Mg", 0.1111, 0.6438, 0.54], ["O", 0.3409, 0.2948, 0.525], ["Mg", 0.2984, 0.4606, 0.5114], ["Ba", 0.0624, 0.695, 0.4516], ["O", 0.6841, 0.1376, 0.6985], ["O", 0.1968, 0.0797, 0.4908], ["O", 0.0451, 0.4954, 0.6429], ["Mg", 0.9815, 0.497, 0.8534], ["Mg", 0.4682, 0.0196, 0.9531], ["O", 0.6093, 0.0945, 0.9903], ["O", 0.1504, 0.0645, 0.5673], ["O", 0.7552, 0.7682, 0.8956], ["O", 0.7697, 0.6947, 0.5032], ["O", 0.9694, 0.4923, 0.4123], ["Mg", 0.0641, 0.478, 0.5909], ["O", 0.1162, 0.6275, 0.9906], ["Mg", 0.0022, 0.3767, 0.5099], ["Mg", 0.0925, 0.9527, 0.8564], ["Ba", 0.2296, 0.0552, 0.7037], ["O", 0.787, 0.9741, 0.9605], ["O", 0.9093, 0.055, 0.6118], ["O", 0.4124, 0.1147, 0.7487], ["O", 0.976, 0.6074, 0.898], ["Mg", 0.1115, 0.128, 0.4486], ["Ba", 0.7716, 0.1633, 0.8187], ["O", 0.4821, 0.9848, 0.4178], ["Mg", 0.1625, 0.3149, 0.8452], ["O", 0.847, 0.5838, 0.8269], ["Mg", 0.0651, 0.14, 0.7877], ["Ba", 0.3469, 0.3723, 0.758], ["Ba", 0.5506, 0.9291, 0.7741], ["O", 0.1721, 0.2389, 0.4095], ["Ba", 0.7091, 0.9739, 0.6473], ["O", 0.2094, 0.5926, 0.5838], ["O", 0.2118, 0.2403, 0.798], ["O", 0.7655, 0.9874, 0.7743], ["Ba", 0.4064, 0.1499, 0.5965], ["Mg", 0.5334, 0.7717, 0.9251], ["O", 0.0069, 0.2585, 0.4692], ["Mg", 0.3122, 0.0904, 0.7938], ["Mg", 0.9672, 0.0143, 0.9531], ["O", 0.6117, 0.2631, 0.4794], ["O", 0.264, 0.4762, 0.9628], ["O", 0.5428, 0.9468, 0.9083], ["Mg", 0.9004, 0.7192, 0.8611], ["O", 0.638, 0.0982, 0.5851], ["O", 0.712, 0.7027, 0.4104], ["O", 0.2708, 0.7646, 0.4155], ["Ba", 0.5836, 0.7268, 0.545], ["Ba", 0.9713, 0.8538, 0.7742], ["O", 0.142, 0.4881, 0.8274], ["O", 0.4034, 0.3851, 0.6186], ["Mg", 0.9262, 0.5742, 0.6764], ["Ba", 0.4629, 0.4688, 0.932], ["Ba", 0.7159, 0.2679, 0.926], ["O", 0.4349, 0.8461, 0.9717], ["O", 0.8231, 0.2808, 0.407], ["Ba", 0.7987, 0.1335, 0.4683], ["O", 0.9248, 0.2122, 0.7617], ["Ba", 0.965, 0.4509, 0.7633], ["Ba", 0.7322, 0.4796, 0.4467], ["O", 0.5101, 0.5247, 0.4183], ["O", 0.861, 0.7197, 0.6507], ["Mg", 0.3612, 0.5014, 0.5822], ["O", 0.1675, 0.9953, 0.7728], ["Mg", 0.4441, 0.9286, 0.8605], ["O", 0.1199, 0.6314, 0.3803], ["O", 0.4867, 0.7912, 0.8253], ["Mg", 0.797, 0.0234, 0.5693], ["O", 0.7866, 0.5224, 0.9544], ["O", 0.0611, 0.8028, 0.5193], ["O", 0.2832, 0.0281, 0.9562], ["Mg", 0.962, 0.15, 0.8831], ["Ba", 0.4972, 0.7565, 0.4343], ["Mg", 0.5127, 0.1721, 0.7084], ["O", 0.0389, 0.7976, 0.8384], ["Ba", 0.0596, 0.8574, 0.5961], ["Mg", 0.9984, 0.3186, 0.4194], ["O", 0.894, 0.0036, 0.5229], ["Ba", 0.6198, 0.6055, 0.8478], ["Mg", 0.8214, 0.5616, 0.5365], ["O", 0.1324, 0.5205, 0.5009], ["Mg", 0.9663, 0.8137, 0.6849], ["Mg", 0.4398, 0.2271, 0.8617], ["Mg", 0.3674, 0.3305, 0.6682], ["O", 0.9436, 0.2048, 0.953], ["Mg", 0.9943, 0.0472, 0.6589], ["Ba", 0.695, 0.3505, 0.6682], ["O", 0.088, 0.0991, 0.9921], ["O", 0.698, 0.57, 0.5768], ["O", 0.0588, 0.0184, 0.9075], ["O", 0.0681, 0.3187, 0.5605], ["O", 0.6377, 0.1335, 0.3886], ["O", 0.8996, 0.9743, 0.6985], ["Ba", 0.6118, 0.3462, 0.5421], ["O", 0.9923, 0.3255, 0.8716], ["Mg", 0.8203, 0.6783, 0.6006]]}, "structure_after_r2scan": {"lattice_angstrom": [[10.88, 0.0, 0.0], [0.0, 10.88, 0.0], [0.0, 0.0, 36.337]], "sites_fractional": [["Si", 0.976, 0.9763, 0.3774], ["Si", 0.2564, 0.2746, 0.3723], ["Si", 0.0141, 0.5299, 0.3703], ["Si", 0.2328, 0.7332, 0.373], ["Si", 0.5299, 0.0322, 0.3775], ["Si", 0.7439, 0.2315, 0.3716], ["Si", 0.4721, 0.4724, 0.378], ["Si", 0.7707, 0.7659, 0.3744], ["Si", 0.1205, 0.3807, 0.3347], ["Si", 0.3758, 0.1277, 0.3397], ["Si", 0.1259, 0.8808, 0.3386], ["Si", 0.3778, 0.6214, 0.3383], ["Si", 0.6236, 0.3763, 0.3393], ["Si", 0.877, 0.1161, 0.3361], ["Si", 0.626, 0.88, 0.3392], ["Si", 0.8705, 0.6304, 0.3343], ["Si", 0.9985, 0.2474, 0.2993], ["Si", 0.2524, 0.0024, 0.3007], ["Si", 0.0032, 0.7544, 0.2991], ["Si", 0.2515, 0.5031, 0.2987], ["Si", 0.5, 0.2509, 0.3003], ["Si", 0.7487, 0.9977, 0.2987], ["Si", 0.5017, 0.7511, 0.301], ["Si", 0.7468, 0.4985, 0.2997], ["Si", 0.125, 0.125, 0.262], ["Si", 0.375, 0.375, 0.262], ["Si", 0.125, 0.625, 0.262], ["Si", 0.375, 0.875, 0.262], ["Si", 0.625, 0.125, 0.262], ["Si", 0.875, 0.375, 0.262], ["Si", 0.625, 0.625, 0.262], ["Si", 0.875, 0.875, 0.262], ["Si", 0.0, 0.0, 0.2246], ["Si", 0.25, 0.25, 0.2246], ["Si", 0.0, 0.5, 0.2246], ["Si", 0.25, 0.75, 0.2246], ["Si", 0.5, 0.0, 0.2246], ["Si", 0.75, 0.25, 0.2246], ["Si", 0.5, 0.5, 0.2246], ["Si", 0.75, 0.75, 0.2246], ["Si", 0.125, 0.375, 0.1871], ["Si", 0.375, 0.125, 0.1871], ["Si", 0.125, 0.875, 0.1871], ["Si", 0.375, 0.625, 0.1871], ["Si", 0.625, 0.375, 0.1871], ["Si", 0.875, 0.125, 0.1871], ["Si", 0.625, 0.875, 0.1871], ["Si", 0.875, 0.625, 0.1871], ["Si", 0.0, 0.25, 0.1497], ["Si", 0.25, 0.0, 0.1497], ["Si", 0.0, 0.75, 0.1497], ["Si", 0.25, 0.5, 0.1497], ["Si", 0.5, 0.25, 0.1497], ["Si", 0.75, 0.0, 0.1497], ["Si", 0.5, 0.75, 0.1497], ["Si", 0.75, 0.5, 0.1497], ["Si", 0.125, 0.125, 0.1123], ["Si", 0.375, 0.375, 0.1123], ["Si", 0.125, 0.625, 0.1123], ["Si", 0.375, 0.875, 0.1123], ["Si", 0.625, 0.125, 0.1123], ["Si", 0.875, 0.375, 0.1123], ["Si", 0.625, 0.625, 0.1123], ["Si", 0.875, 0.875, 0.1123], ["Si", 0.0018, 0.9973, 0.0746], ["Si", 0.2481, 0.2542, 0.0748], ["Si", 0.002, 0.4957, 0.0744], ["Si", 0.2527, 0.7503, 0.075], ["Si", 0.4999, 0.9969, 0.0745], ["Si", 0.7461, 0.2526, 0.0744], ["Si", 0.5012, 0.4981, 0.0727], ["Si", 0.7519, 0.7477, 0.0758], ["Si", 0.1189, 0.3653, 0.0347], ["Si", 0.3716, 0.1272, 0.0386], ["Si", 0.1345, 0.8779, 0.0365], ["Si", 0.3757, 0.6276, 0.0365], ["Si", 0.6289, 0.3776, 0.0324], ["Si", 0.8678, 0.1192, 0.0396], ["Si", 0.6272, 0.8662, 0.0384], ["Si", 0.8759, 0.6253, 0.0384], ["Si", 0.9799, 0.2339, 0.998], ["Si", 0.225, 0.0372, 0.9988], ["Si", 0.016, 0.7378, 0.0031], ["Si", 0.2238, 0.5233, 0.0025], ["Si", 0.5182, 0.2197, 0.0003], ["Si", 0.7324, 0.0074, 0.0014], ["Si", 0.5077, 0.7481, 0.9986], ["Si", 0.7904, 0.4803, 0.9976], ["O", 0.4574, 0.0844, 0.8298], ["O", 0.8809, 0.8619, 0.3872], ["O", 0.8889, 0.3673, 0.9965], ["O", 0.5836, 0.667, 0.9687], ["Mg", 0.8757, 0.8236, 0.5253], ["Ba", 0.2306, 0.7862, 0.9354], ["Ba", 0.2134, 0.6208, 0.667], ["Ba", 0.4182, 0.1958, 0.4559], ["O", 0.7906, 0.1039, 0.8867], ["O", 0.9621, 0.6143, 0.5676], ["O", 0.8305, 0.4143, 0.5102], ["Mg", 0.2306, 0.0839, 0.9066], ["Mg", 0.0838, 0.9869, 0.5191], ["O", 0.4071, 0.1535, 0.6648], ["O", 0.0249, 0.6748, 0.7132], ["Mg", 0.0583, 0.3564, 0.6742], ["Mg", 0.1974, 0.2023, 0.5306], ["Ba", 0.2594, 0.695, 0.8403], ["O", 0.4366, 0.5487, 0.5341], ["O", 0.561, 0.3589, 0.8728], ["Mg", 0.8523, 0.6803, 0.9343], ["O", 0.0868, 0.2018, 0.6498], ["O", 0.4212, 0.6767, 0.8988], ["O", 0.2684, 0.9309, 0.8751], ["O", 0.2733, 0.2379, 0.8819], ["Mg", 0.049, 0.1802, 0.5953], ["O", 0.8923, 0.4195, 0.6965], ["O", 0.969, 0.7952, 0.9639], ["O", 0.1144, 0.8993, 0.6604], ["Mg", 0.7275, 0.9524, 0.9071], ["Ba", 0.0499, 0.4257, 0.935], ["O", 0.2226, 0.3977, 0.6982], ["O", 0.7942, 0.8407, 0.5756], ["O", 0.4779, 0.2344, 0.9574], ["O", 0.002, 0.0867, 0.8339], ["O", 0.5024, 0.3623, 0.7044], ["Mg", 0.8247, 0.1003, 0.7316], ["O", 0.009, 0.0295, 0.4176], ["O", 0.3681, 0.3646, 0.388], ["Mg", 0.1148, 0.6464, 0.5387], ["O", 0.346, 0.2964, 0.5237], ["Mg", 0.3036, 0.462, 0.5095], ["Ba", 0.062, 0.6999, 0.4497], ["O", 0.6868, 0.1431, 0.6976], ["O", 0.2022, 0.0792, 0.4899], ["O", 0.0473, 0.5015, 0.6421], ["Mg", 0.9801, 0.4996, 0.8532], ["Mg", 0.4693, 0.0229, 0.9537], ["O", 0.6129, 0.0985, 0.9904], ["O", 0.1563, 0.0665, 0.5665], ["O", 0.7496, 0.7707, 0.8965], ["O", 0.7692, 0.6976, 0.504], ["O", 0.9717, 0.4939, 0.4122], ["Mg", 0.068, 0.4822, 0.5901], ["O", 0.117, 0.6292, 0.9903], ["Mg", 0.0062, 0.3797, 0.5086], ["Mg", 0.0938, 0.954, 0.8577], ["Ba", 0.229, 0.0667, 0.7036], ["O", 0.7881, 0.978, 0.9606], ["O", 0.9138, 0.0589, 0.6107], ["O", 0.4156, 0.1241, 0.7486], ["O", 0.9735, 0.6101, 0.8979], ["Mg", 0.1154, 0.1272, 0.4476], ["Ba", 0.7779, 0.1718, 0.8196], ["O", 0.4832, 0.9869, 0.4173], ["Mg", 0.1628, 0.3185, 0.8453], ["O", 0.846, 0.5868, 0.8264], ["Mg", 0.0687, 0.1442, 0.7879], ["Ba", 0.3464, 0.3787, 0.7578], ["Ba", 0.5537, 0.9388, 0.7747], ["O", 0.1763, 0.2394, 0.4088], ["Ba", 0.7137, 0.9769, 0.6469], ["O", 0.2133, 0.6, 0.5838], ["O", 0.2147, 0.2467, 0.7978], ["O", 0.7693, 0.9957, 0.7741], ["Ba", 0.4079, 0.1565, 0.5962], ["Mg", 0.5437, 0.7761, 0.925], ["O", 0.0113, 0.259, 0.4683], ["Mg", 0.3155, 0.0967, 0.7935], ["Mg", 0.97, 0.0153, 0.9541], ["O", 0.6149, 0.2621, 0.4782], ["O", 0.2658, 0.4824, 0.9616], ["O", 0.544, 0.9529, 0.9083], ["Mg", 0.8991, 0.7219, 0.8613], ["O", 0.6407, 0.0998, 0.5859], ["O", 0.7163, 0.7033, 0.4107], ["O", 0.269, 0.7667, 0.415], ["Ba", 0.5868, 0.7286, 0.5454], ["Ba", 0.974, 0.8627, 0.775], ["O", 0.14, 0.4914, 0.8264], ["O", 0.4072, 0.3902, 0.6181], ["Mg", 0.9281, 0.5797, 0.676], ["Ba", 0.4701, 0.4729, 0.934], ["Ba", 0.7196, 0.2687, 0.9275], ["O", 0.4405, 0.8492, 0.9716], ["O", 0.8253, 0.2815, 0.4062], ["Ba", 0.8032, 0.1345, 0.4667], ["O", 0.9309, 0.2181, 0.7612], ["Ba", 0.9695, 0.4559, 0.7628], ["Ba", 0.7349, 0.4803, 0.445], ["O", 0.5134, 0.5233, 0.4175], ["O", 0.8625, 0.727, 0.6512], ["Mg", 0.3629, 0.5052, 0.5813], ["O", 0.1715, 0.0016, 0.7718], ["Mg", 0.444, 0.9318, 0.8606], ["O", 0.1207, 0.632, 0.3797], ["O", 0.4837, 0.794, 0.8239], ["Mg", 0.7995, 0.0256, 0.5688], ["O", 0.7868, 0.5208, 0.9543], ["O", 0.064, 0.8055, 0.5187], ["O", 0.284, 0.0276, 0.9569], ["Mg", 0.9652, 0.1525, 0.8836], ["Ba", 0.4978, 0.7572, 0.4314], ["Mg", 0.5156, 0.1801, 0.708], ["O", 0.0384, 0.8007, 0.8385], ["Ba", 0.0618, 0.8596, 0.5954], ["Mg", 0.0019, 0.3193, 0.4183], ["O", 0.8966, 0.0058, 0.5224], ["Ba", 0.6179, 0.6089, 0.8489], ["Mg", 0.8234, 0.5628, 0.5367], ["O", 0.1372, 0.523, 0.5001], ["Mg", 0.9729, 0.8201, 0.6851], ["Mg", 0.4406, 0.2301, 0.8625], ["Mg", 0.3685, 0.3363, 0.6677], ["O", 0.9475, 0.2071, 0.9532], ["Mg", 0.9983, 0.0523, 0.6579], ["Ba", 0.6949, 0.3539, 0.6651], ["O", 0.0908, 0.1022, 0.9926], ["O", 0.7019, 0.5706, 0.5781], ["O", 0.0598, 0.0205, 0.9081], ["O", 0.0736, 0.3223, 0.5597], ["O", 0.6381, 0.1354, 0.3883], ["O", 0.9053, 0.9814, 0.6982], ["Ba", 0.613, 0.3465, 0.5404], ["O", 0.9918, 0.3282, 0.8714], ["Mg", 0.8243, 0.6811, 0.6008]]}, "definitions": "The barrier for holes is the channel's valence edge less the insulator's, and that for electrons is the insulator's conduction edge less the channel's. By our own rule, the glass's valence edge passes over one filled level for every 20 anions, which in oxides usually puts it 0.2 to 0.7 eV under the highest, and with nitrogen can put it further. Its conduction edge passes over up to as many empty levels that are spread over fewer than ten atoms.", "run_times": ["r²SCAN and HSE06 on the channel's crystal in our DFT code (8 atoms): 26 s on 16 vCPUs (Intel Xeon).", "melt, quench and vibrations of the glass with PET-MAD, 6 runs (110 atoms): 2,483 to 2,905 s each on 4 vCPUs (AMD EPYC).", "r²SCAN relaxation of the glass in our DFT code, 6 runs (110 atoms): 106 to 374 s each on 16 vCPUs (AMD EPYC, Intel Xeon).", "levels of the glass in our DFT code, once with HSE06 and twice with dielectric-dependent PBE0, 6 runs (110 atoms): 576 to 788 s each on 16 vCPUs (AMD EPYC, Intel Xeon).", "melt and quench of the insulator on the channel with PET-MAD, 10 runs (224 atoms): 533 to 1,401 s each on 16 vCPUs (AMD EPYC, Intel Xeon).", "r²SCAN relaxation of the stack in our DFT code, 10 runs (224 atoms): 156 to 349 s each on 16 vCPUs (AMD EPYC, Intel Xeon)."]}